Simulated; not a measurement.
{"formula": "Y3Mg3RhZn2", "space_group": "P-62m", "property": "relaxed structure and formation energy", "method": {"name": "r²SCAN", "program": "dft", "known_error": "On alloys and other crystals with few anions or none in our tests, it missed measured formation enthalpies by 0.05 eV per atom and volumes by 1.5% on average. Its competing phases and elements may have used any of our builds. Put on one zero, their energies agreed within 0.13 meV per atom in nine of ten, but about one magnetic run in fifty ended in another state."}, "notes": ["A learned potential took the relaxation's first steps, and DFT finished it. No distortion of lower symmetry was looked for, except any that an order of spins or orbitals brings, so the crystal may be unstable against one.", "The hull is built from a list of measured and predicted phases of these elements, in the same method. Most of those were relaxed by a learned potential and then loosely by DFT, which in a few left the potential's cell as it was.", "In our tests the cohesive energies of 22 transition metals missed by 0.4 eV per atom on average, and a compound carries its elements' errors in proportion.", "The states at the Fermi level are averaged over about 0.1 eV.", "The formation energy is relative to hcp Y (ferromagnetic in r²SCAN, unlike the real metal; the moments lower that metal by about 40 meV per Y atom), hcp Mg, fcc Rh and hcp Zn.", "Our list of phases has no other structure of this formula, so none was compared."], "structure": {"cell": {"a": 7.357, "c": 4.263}, "sites": [["Y", "3f", 0.4025, 0, 0], ["Mg", "3g", 0.7634, 0, 0.5], ["Rh", "1a", 0, 0, 0], ["Zn", "2d", "1/3", "2/3", 0.5]], "relaxed_in": "r²SCAN", "before_relaxation": {"source": "a calculated one from the Open Quantum Materials Database", "space_group": "P-62m", "cell": {"a": 7.407, "c": 4.227}, "sites": [["Y", "3f", 0.4025, 0, 0], ["Mg", "3g", 0.7623, 0, 0.5], ["Rh", "1a", 0, 0, 0], ["Zn", "2d", "1/3", "2/3", 0.5]]}}, "values": {"formation_energy_eV_per_atom": -0.389, "energy_above_hull_meV_per_atom": 43, "cohesive_energy_eV_per_atom": 3.26, "band_gap_eV": 0.0, "states_at_fermi_level_per_eV_per_atom": 1.14, "unenhanced_sommerfeld_coefficient_mJ_per_K2_per_mol_of_atoms": 2.68, "density_g_per_cm3": 4.76, "volume_Å3_per_atom": 22.2, "magnetic_order": "none", "dimensions_of_bonding": 3, "is_polar": false, "nearest_neighbours_Å": {"Mg–Rh": 2.75, "Mg–Zn": 2.87, "Y–Rh": 2.96}, "neighbours": {"Y": "1 Rh at 2.96 Å, 4 Zn at 3.09 Å and 6 Mg (4 at 3.34 and 2 at 3.40 Å)", "Mg": "2 Rh at 2.75 Å, 2 Zn at 2.87 Å, 2 Mg at 3.02 Å and 6 Y (4 at 3.34 and 2 at 3.40 Å)", "Rh": "6 Mg at 2.75 Å and 3 Y at 2.96 Å", "Zn": "3 Mg at 2.87 Å and 6 Y at 3.09 Å"}, "shortest_distances_of_other_pairs_Å": {"Y–Y": 3.88}, "lowest_mixture_of_other_formulas": [{"formula": "YMgZn", "space_group": "P-62m", "share_of_atoms": 0.667, "formation_energy_eV_per_atom": -0.317, "structure_is_from": "the Materials Project"}, {"formula": "YMgRh", "space_group": "Pnma", "share_of_atoms": 0.333, "formation_energy_eV_per_atom": -0.664, "structure_is_by_analogy": true}], "energy_above_that_mixture_meV_per_atom": 43}, "notes_on_the_results": {"notes": ["No lower state came from starting with parallel or opposed spins."]}, "run_times": {"relaxation_and_ground_state": ["The learned potential PET-MAD, first guess at the structure, which DFT may not use (9 atoms): 10 s on 4 vCPUs (AMD EPYC).", "r²SCAN single point, 12 runs (9 atoms): from 11 s (225 k-points, light settings) to 42 s (225 k-points, spin-polarised, light settings) on 4 vCPUs (AMD EPYC), summing to 4.7 min.", "r²SCAN single point, 8 runs (18 atoms, spin-polarised, light settings): from 11 s (5×5×5 k-mesh) to 43 s (180 k-points) on 16 vCPUs (AMD EPYC), summing to 3.3 min.", "r²SCAN relaxation (9 atoms, 225 k-points, 6 steps): 27 s on 4 vCPUs (AMD EPYC).", "r²SCAN relaxation (9 atoms, 588 k-points, 5 steps): 11 s on 16 vCPUs (AMD EPYC).", "r²SCAN single point with band energies (9 atoms, 243 k-points, bands at 120 k-points): 10 s on 16 vCPUs (AMD EPYC).", "Together these used 80 vCPU-minutes."]}}